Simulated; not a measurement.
{"formula": "CuNiPdSe4", "space_group": "Imma", "property": "magnetocrystalline anisotropy and orbital moments", "method": {"name": "r²SCAN with spin–orbit coupling, in the projected form, by second variation, summed by tetrahedra, without the spins' canting", "program": "dft", "known_error": "On 20 ferromagnetic metals in our tests, given their measured structures and orders, it had the measured easy direction for 16 and the anisotropy constant within a factor of two for 10, but another order can reverse its sign. r²SCAN has no unique form for spins that can tilt. On 60 random magnets with small cells, in the DFT code but with smearing, older PAW data and coarser k-meshes, the spin–orbit part in its multicollinear form, which we trust less, differed from the projected form's by a median of 21%, and had the other sign for 6."}, "notes": ["The anisotropy is for 0 K, and includes the dipolar energy. We haven't tested the orbital moments against measurements.", "An element's sites are numbered as they come in the structure.", "The remaining notes are on the crystal's structure and ground state.", "Without a U, r²SCAN can turn an insulating sulfide or selenide with moments into a metal, as r²SCAN did GaV₄S₈ in our tests, though most such metals had no gap in HSE06 either.", "r²SCAN can give a metal moments that are too large, or that the real one lacks, and can choose the wrong order."], "values": {"anisotropy_constant_MJ_per_m3": 0.096, "anisotropy_energy_meV_per_magnetic_atom": 0.081, "easy_axis": "c", "hard_axis": "b", "direction_is_clear_of_the_k_point_error": true, "spin_magnetisation_T": 0.08, "orbital_moments_μB": {"spins along c": {"Ni": 0.047, "Pd": 0.003, "Se2": 0.0}, "spins along a": {"Ni": 0.053, "Pd": 0.004, "Se2": -0.005}}}, "structure": {"cell": {"a": 7.167, "b": 7.337, "c": 10.328}, "sites": [["Cu", "4e", 0, 0.25, 0.6326], ["Ni", "4c", 0.25, 0.25, 0.25], ["Pd", "4a", 0, 0, 0], ["Se", "8h", 0, 0.0243, 0.2434], ["Se", "8i", 0.239, 0.25, 0.013]], "relaxed_in": "r²SCAN", "starting_structure": "a calculated one from the Alexandria database"}, "ground_state": {"method": "r²SCAN", "program": "dft", "energy_above_hull_meV_per_atom": 0, "magnetic_order": "ferromagnetic"}, "notes_on_the_results": {"notes": ["Spin–orbit coupling is added to the collinear state by second variation. In r²SCAN the spin moments within atomic spheres are Ni 0.86, Pd 0.04 μB.", "The easiest direction is c. Spins along a cost 0.081 meV per magnetic atom more, and along b, the hardest, 0.199. The barrier between the first two is K = 0.096 MJ/m³, to within about 0.013 from the k-points and how they are summed.", "In meV per magnetic atom, the energy along a less that along c is made of +0.091 from spin–orbit coupling in second variation with smearing, −0.008 from removing the smearing and −0.002 from the dipolar fields between the atoms (without a sample's shape). Half the change in each element's spin–orbit energy is Cu −0.019, Ni −0.034, Pd −0.006, Se +0.148. That splits what two elements cause together equally between them, and would add up to the first part if second order were exact.", "Orbital moments are means over a site's atoms, projected on orthogonalised (Löwdin) atomic orbitals, in second variation, and positive where parallel to the atom's spin.", "The anisotropy field 2|K|/M would be 2.94 T and the hardness 4.24, but no field, magnetic hardness or energy product is given as a value where μ₀M is under 0.2 T.", "The dipolar part is summed over the spin density of the run without spin–orbit coupling. It leaves out each atom's field on itself, taking an atom to be all the points that lie nearest to it.", "In its projected form, r²SCAN sees the spin density only along the direction that is being tested, so a tilt of the spins away from that direction has no exchange field. Symmetry lets the spins cant when they lie along some of these directions. The projected form leaves out the energy of that canting, which can exceed the whole anisotropy, and reverse its sign.", "The finest k-mesh has 1,536 points. The directions' energies are summed on it by tetrahedra, which have no smearing but converge more slowly with the k-mesh. The density, the spin and orbital moments and the elements' shares have a Gaussian smearing of 0.1 eV. The PAW data and the cutoff, of 528 eV, are the defaults of the DFT code."]}, "run_times": {"this_property": ["r²SCAN single point (14 atoms, 192 k-points, spin-polarised): 44 s on 8 vCPUs (Intel Xeon).", "NumPy and SciPy, dipolar sum over the spin density: 8 s on 8 vCPUs (Intel Xeon).", "r²SCAN single point with force-theorem magnetic anisotropy, continued from the converged state (14 atoms, 192 k-points, 1,536-point k-mesh for the non-self-consistent bands, spin-polarised): 7.2 min on 8 vCPUs (Intel Xeon).", "Together these used 64 vCPU-minutes."]}}